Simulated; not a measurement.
{"formula": "Ba3Ag2Zn4", "space_group": "C2/m", "property": "electric field gradients and quadrupole couplings", "method": {"name": "r²SCAN", "program": "dft", "known_error": "In our tests on 74 crystals, 83 quadrupole couplings of various elements lay typically 10% from the measured ones, and within 25% four times in five, though small ones can be far off."}, "notes": ["The gradients are for atoms at rest. Vzz is the tensor's principal value of largest size. A coupling is the size of eQVzz/h, for the isotope's tabulated quadrupole moment Q (Stone, IAEA, INDC(NDS)-0833, 2021). A site's number counts its element's sites in the structure's order."], "caution": "Some of these results are doubtful; see the notes after them.", "values": {"sites": {"Ba1": {"Vzz_1e21_V_per_m2": -5.62, "asymmetry": 0.13, "isotope": "137Ba", "quadrupole_coupling_size_MHz": 32.1, "highest_NQR_line_MHz": 16.1}, "Ba2": {"Vzz_1e21_V_per_m2": -5.48, "asymmetry": 0.21, "isotope": "137Ba", "quadrupole_coupling_size_MHz": 31.3, "highest_NQR_line_MHz": 15.7}, "Ag": {"Vzz_1e21_V_per_m2": 10.7, "asymmetry": 0.02}, "Zn1": {"Vzz_1e21_V_per_m2": 6.27, "asymmetry": 0.12, "Vzz_axis": "at 89° to its shortest bond (to Zn)", "isotope": "67Zn", "quadrupole_coupling_size_MHz": 18.5, "highest_NQR_line_MHz": 5.53}, "Zn2": {"Vzz_1e21_V_per_m2": 6.74, "asymmetry": 0.48, "Vzz_axis": "at 89° to its shortest bond (to Zn)", "isotope": "67Zn", "quadrupole_coupling_size_MHz": 19.9, "highest_NQR_line_MHz": 5.73}}}, "structure": {"cell": {"a": 12.188, "b": 4.69, "c": 9.243, "beta": 101.76}, "sites": [["Ba", "2a", 0, 0, 0], ["Ba", "4i", 0.3311, 0, 0.333], ["Ag", "4i", 0.3891, 0, 0.7234], ["Zn", "4i", 0.052, 0, 0.3895], ["Zn", "4i", 0.2739, 0, 0.9486]], "relaxed_in": "r²SCAN", "starting_structure": "a calculated one from the Alexandria database"}, "ground_state": {"method": "r²SCAN", "program": "dft", "energy_above_hull_meV_per_atom": 27, "magnetic_order": "none"}, "notes_on_the_results": {"notes": ["At Ba1, Ba2 and Ag, a coarser mesh of k-points may change the gradient by up to a quarter, or by 0.04 × 10²¹ V/m² where it is small."]}, "run_times": {"this_property": ["r²SCAN single point with electric field gradients, 2 runs (9 atoms): 20 s (768 k-points) and 41 s (1,620 k-points) on 16 vCPUs (AMD EPYC)."]}}